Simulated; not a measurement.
{"formula": "AgInF5", "space_group": "Immm", "property": "orbital make-up of the electronic states", "method": {"name": "r²SCAN, with Löwdin's projections of the states", "program": "our DFT code", "known_error": "In our tests on 61 crystals, our DFT code and VASP agreed within 0.05 eV on a centre and 1 point on a share nine times in ten, but another choice of orbitals often changes a share by 10 to 60% of itself, and typically moves a centre by 0.1 eV, or by 0.3 for an early metal's d and 0.7 for a metal's p."}, "notes": ["Our DFT code projects the states on free atoms' orbitals, made orthogonal by Löwdin's method, and our own script averages over energy, so counts and shares are approximate.", "A shell's centre is the mean energy of the middle 80% of its filled states, over all its element's atoms, and its marks are the means around their 10% and 90% points. Its count includes its share of the bonds, so a formally empty shell has one too.", "What a shell has below the lowest energy that is counted, as in the 2s bands of N, O and F, is left out, so its count can be short.", "Energies are from the valence-band top, and states are counted down to −12 eV, or −17 for In 5s. A shell may have gaps between its marks, so its centre is a mean and needn't be a level. Weight in a distant band can pull a mark far out, and the centre too.", "The shares of the highest filled and the lowest empty state are means over any states that are degenerate with them. Those within 0.3 eV can differ, since a flatter band nearby can outweigh that state.", "The rest of the states lies in shells that aren't named, such as most elements' outer s, or in no orbital, as between the atoms. Most metals' empty p shells aren't projected on, so their neighbours' counts and shares take in part of that weight.", "These states are calculated without spin–orbit coupling, which would split In 5p.", "The remaining notes are on the crystal's structure and ground state.", "r²SCAN can choose the wrong magnetic order, or give one to a crystal that really has none."], "caution": "The crystal's structure or ground state is in some doubt; see the notes after the results.", "values": {"filled_shells": {"Ag 4d": {"electrons_per_atom": 9.3, "centre_eV": -2.07, "lower_mark_eV": -4.0, "upper_mark_eV": -0.5}, "In 5s": {"electrons_per_atom": 0.4, "centre_eV": -5.58, "lower_mark_eV": -6.4, "upper_mark_eV": -2.8}, "In 5p": {"electrons_per_atom": 0.5, "centre_eV": -3.66, "lower_mark_eV": -5.3, "upper_mark_eV": -1.7}, "F 2p": {"electrons_per_atom": 5.6, "centre_eV": -2.58, "lower_mark_eV": -4.6, "upper_mark_eV": -1.1}}, "shares_within_0.3_eV_of_the_valence_band_top_percent": {"Ag 4d": 50, "F 2p": 46, "the rest": 3}, "shares_within_0.3_eV_of_the_conduction_band_bottom_percent": {"Ag 4d": 60, "F 2p": 32, "In 5s": 1, "In 5p": 1, "the rest": 5}, "shares_of_the_highest_filled_state_percent": {"Ag 4d": 54, "F 2p": 45, "the rest": 1}, "shares_of_the_lowest_empty_state_percent": {"Ag 4d": 63, "F 2p": 28, "In 5s": 2, "In 5p": 1, "the rest": 6}}, "structure": {"cell": {"a": 4.082, "b": 6.689, "c": 8.209}, "sites": [["Ag", "2a", 0, 0, 0], ["In", "2c", 0.5, 0.5, 0], ["F", "2d", 0.5, 0, 0.5], ["F", "4h", 0, 0.307, 0.5], ["F", "4i", 0, 0, 0.2462]], "relaxed_in": "r²SCAN", "starting_structure": "a calculated one from the Alexandria database"}, "ground_state": {"method": "r²SCAN", "program": "our DFT code", "energy_above_hull_meV_per_atom": 74, "magnetic_order": "antiferromagnetic"}, "notes_on_the_results": {"notes": ["The remaining notes are on the crystal's structure and ground state.", "Without a U, the gap in r²SCAN of a compound with moments on an open d shell can be several times too narrow."]}, "run_times": {"this_property": ["Our DFT code, r²SCAN single point with density of states (14 atoms, 6×6×6 k-mesh, 11×11×11 k-mesh for the density of states, spin-polarised): 60 s on 16 vCPUs (AMD EPYC)."]}}